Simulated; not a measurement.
{"formula": "Ca3Mg2In", "space_group": "Cmmm", "property": "optical response and colour of a metal", "method": {"name": "r²SCAN", "program": "dft", "known_error": "In our tests on 21 metals, its reflectance near 633 nm missed the measured one by 4 percentage points in the median, but by 19 to 28 in copper, TiN and AuAl₂, and in an earlier test by 38 in VN."}, "notes": ["The spectrum is that of independent particles, without local fields or spin–orbit coupling. The free electrons' damping isn't calculated, but taken as 0.1 eV. The transitions between bands are smeared by 0.1 eV, and their lifetimes, which would smooth peaks and dips, are left out.", "A reflectance is a flat surface's at normal incidence, and the colour is that of its mirror reflection in daylight. They and ε are means over polarisations. The film is free-standing and has that mean ε, and the sunlight is AM1.5G. The sphere is far smaller than the wavelength, and a value for a range is a mean over photon energy.", "The lowest plasmon is taken as the first energy at which ε₁ rises through zero with an ε₂ under 2, or under 5 if that zero is sharp. The strongest peak of energy loss can lie far higher. Over 8 eV ε₁ often grazes zero, so the plasmon can be many eV wide, and another zero could have counted. Its energy hasn't been tested against measurement."], "values": {"unscreened_plasma_energy_of_free_electrons_eV": 5.11, "least_unscreened_plasma_energy_over_polarisations_eV": 4.79, "polarisation_of_plasmon_and_onset": "along c", "lowest_plasmon_eV": 9.72, "interband_onset_eV": null, "reflectance_percent": {"450 nm": 61, "550 nm": 63, "633 nm": 58, "650 nm": 57}, "permittivity_at_633_nm": {"ε1": -5.5, "ε2": 15}, "interband_ε2": {"0.5 eV": 54, "0.75 eV": 18, "1 eV": 6.6, "1.25 eV": 7.2, "1.5 eV": 10, "2 eV": 15, "3 eV": 5.6, "5 eV": 2.1}, "plasmonic_quality_−ε1/ε2_at_633_nm": 0.36, "colour_CIELAB": {"L*": 83, "a*": -4, "b*": 1, "C*": 4}, "sunlight_absorbed_by_an_opaque_piece_percent": 34, "daylight_through_a_10_nm_film_percent": 32, "width_of_hyperbolic_range_eV": 0.0, "absorption_of_a_small_sphere_in_water_um2_per_um3": {"400 to 700 nm": 28, "700 to 1350 nm": 9.0}, "mean_interband_ε2_from_800_to_2500_nm": 14}, "structure": {"cell": {"a": 5.484, "b": 16.548, "c": 3.967}, "sites": [["Ca", "2a", 0, 0, 0], ["Ca", "4i", 0, 0.3396, 0], ["Mg", "4j", 0, 0.1718, 0.5], ["In", "2c", 0.5, 0, 0.5]], "relaxed_in": "r²SCAN", "starting_structure": "a calculated one from the Alexandria database"}, "ground_state": {"method": "r²SCAN", "program": "dft", "energy_above_hull_meV_per_atom": 37, "magnetic_order": "none"}, "notes_on_the_results": {"notes": ["The free electrons' plasma energy is 5.11 eV (4.8 along a, 4.8 along b and 5.6 along c). The plasmon is given for light polarised along c, where the crystal conducts best. With the transitions between bands, the lowest plasmon lies at 9.72 eV, where that polarisation's ε₁ rises through zero and ε₂, with the free electrons' part, is 0.19.", "Up to 8 eV, the mean ε₂ of the transitions between bands has local peaks of 15 at 1.9 eV and 2.8 at 5.8 eV. For light polarised along c, the ε₂ of the transitions between bands is already over 1 at 0.3 eV, the lowest energy that is looked at, so no onset is given. A clear window, in which it stays under 1 just above the plasmon, is looked for only where the plasmon lies under 5 eV.", "At 633 nm, depending on the polarisation, it reflects 57% along a, 57% along b and 59% along c, a contrast of 2 points.", "Between 0.5 and 5 eV, a small sphere of it in water absorbs with its most prominent peak at 4.62 eV, where its cross-section for each volume is 173 μm² per μm³ and ε is −2.5 + 2.2i. The sphere's plasmon needs ε₁ near −3.5 and a small ε₂."]}, "run_times": {"this_property": ["r²SCAN single point with independent-particle optics (6 atoms, 336 k-points, 168-point k-mesh for the optics, 98 bands, k·p interpolation between the k-points): 60 s on 4 vCPUs (AMD EPYC)."]}}